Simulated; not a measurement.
{"formula": "Ca2AgBiS4", "space_group": "Fmm2", "property": "point defect", "of": {"defect": "interstitial H"}, "method": {"name": "HSE06 supercell at one k-point, with the atoms held where r²SCAN left them after a search in PBEsol, and corrected for its size", "program": "VASP 6.6.1, with our DFT code for the band gap and the permittivities, and pydefect 0.10.1 for the correction", "known_error": "Hydrogen's levels were 0.09 eV from measured ones on average in eight semiconductors."}, "notes": ["Charges from +1 to −1 were calculated, in a supercell of 48 atoms whose images lie 10.6 Å apart. There, at one mean-value k-point, away from Γ, VASP relaxed 13 defect structures with PBEsol, and then, with r²SCAN, the best at each charge that the defect held. A relaxation stops, often at its first step in the second functional, once it is predicted to gain under 4 meV more in the first or 8 meV in the second, and that gain is counted. One that runs out of steps may have up to 50 meV left. The size correction (after Kumagai and Oba) uses a static permittivity of 26 to 71 by axis.", "Only its likeliest places were calculated, so a lower one may have been missed. Only the nearest neighbours are listed, so longer bonds may be left out.", "A shallow level's depth isn't the hybrid's own, since the model takes its mass and permittivity from the study in r²SCAN.", "The remaining notes are on the crystal's structure and ground state.", "The ground state's two gaps alone don't show whether spin–orbit coupling has inverted the bands.", "r²SCAN puts Cu's and Ag's filled d levels too high, so such a compound's gap is typically 0.6 to 1.1 eV too narrow, and can close.", "With spin–orbit coupling a gap in r²SCAN is usually too narrow, unless the bands are inverted, so it needn't be nearer the real one than the gap without."], "values": {"host_band_gap_eV": 1.31, "stable_charges": [1, 0], "transition_levels": [{"charges": "+1/0", "above_valence_band_eV": 1.31, "below_conduction_band_eV": 0.0, "kind": "shallow donor"}]}, "structure": {"cell": {"a": 8.003, "b": 11.466, "c": 8.03}, "sites": [["Ag", "4a", 0, 0, 0], ["Ca", "8b", 0.25, 0.25, 0.2178], ["Bi", "4a", 0, 0, 0.4846], ["S", "8c", 0, 0.2459, 0.4687], ["S", "8d", 0.2394, 0, 0.7117]], "relaxed_in": "r²SCAN", "starting_structure": "a calculated one from the Alexandria database"}, "ground_state": {"method": "r²SCAN", "program": "our DFT code", "energy_above_hull_meV_per_atom": 13, "magnetic_order": "none"}, "notes_on_the_results": {"notes": ["VASP then ran HSE06 on three of the defect's structures and on the perfect cell, with the atoms held. Those are the states that were stable in r²SCAN or might become so, and the hybrid hasn't tested any other charge. The valence-band top is the perfect cell's highest level, moved by r²SCAN's step from its k-point to the true top, and the gap of 1.3 eV is HSE06's by our DFT code. These values leave out spin–orbit coupling, which narrows the ground state's gap by 0.68 eV.", "As the Fermi level rises through the gap, the defect's charge goes from +1 to 0. (+1/0) is shallow: no deeper state of its electron was found, and a hydrogen-like model with a calculated band mass of 0.25 free-electron masses binds it by under 0.01 eV. No negative state was found to be stable in the gap (though the crossing (+1/−1) lies only 0.11 eV inside the conduction band).", "Counting from the valence-band top, the study from r²SCAN's energies, in the same gap, has (+1/0) shallow, under 0.01 eV from the conduction-band bottom by a hydrogen-like model.", "At a charge of +1, it has 1 S at 1.36 Å, and one Ag atom has moved 0.9 Å away from it."]}, "run_times": {"this_property": ["Our DFT code, r²SCAN single point (8 atoms, 4×4×4 k-mesh): 14 s on 4 vCPUs (AMD EPYC).", "Our DFT code, HSE06 single point with band energies (8 atoms, 75 k-points, bands at 7 k-points): 79 s on 16 vCPUs (AMD EPYC).", "Our DFT code, HSE06 single point (8 atoms, 75 k-points): 37 s on 16 vCPUs (AMD EPYC).", "Our DFT code, r²SCAN single point with band energies (8 atoms, 5×5×5 k-mesh, bands at 4 k-points): 10 s on 4 vCPUs (AMD EPYC).", "Our DFT code, r²SCAN DFPT Γ-point phonons, permittivity and Born charges with their ground state (8 atoms, 128 k-points, 9×9×9 k-mesh for the density and further k-points of its own for the field's response): 2.1 min on 16 vCPUs (AMD EPYC).", "Our DFT code, r²SCAN DFPT Γ-point phonons with their ground state (8 atoms, 432 k-points): 50 s on 16 vCPUs (AMD EPYC).", "pydefect, finite-size charge corrections, 15 runs: 2 to 3 s each on 4 vCPUs, summing to 32 s.", "Its runs, timed or not, include those on the perfect crystal, and the semilocal search for the defect's structures."]}}